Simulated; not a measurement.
{"formula": "TaWSi4", "space_group": "C2/m", "property": "Bader charges", "method": {"name": "r²SCAN, with Bader's analysis of the density", "program": "our DFT code", "known_error": "In our tests on over 100 crystals, our DFT code's and VASP's mean charges of an element differed by 0.01 e in the median, and by about 0.3 e at most, in perchlorates, where our DFT code's match a calculation with all the electrons."}, "notes": ["Sites are numbered by element in the order of the structure's list, and are given only where an element's atoms differ by 0.05 e or more.", "A Bader charge is not an oxidation state: in a salt it's usually smaller, and in an alloy it also counts how the atoms share the space.", "Our own script averages the atoms' charges, and gives any maximum of the density on a bond between two like atoms of a non-metal or metalloid to those atoms.", "Electrons between the atoms, as in an electride, count as an atom's unless the density has a maximum there.", "The values leave out spin–orbit coupling."], "values": {"mean_charges_e": {"Ta": 0.94, "W": 0.14, "Si": -0.27}, "charges_of_unlike_sites_e": {"Si1": -0.31, "Si2": -0.23}, "mean_basin_volumes_Å3": {"Ta": 13.5, "W": 15.5, "Si": 13.7}}, "structure": {"cell": {"a": 8.594, "b": 3.237, "c": 6.489, "beta": 112.08}, "sites": [["Ta", "2a", 0, 0, 0], ["W", "2c", 0, 0, 0.5], ["Si", "4i", 0.3338, 0, 0.1713], ["Si", "4i", 0.3337, 0, 0.6631]], "relaxed_in": "r²SCAN", "starting_structure": "a calculated one from the Alexandria database"}, "ground_state": {"method": "r²SCAN", "program": "our DFT code", "energy_above_hull_meV_per_atom": 38, "magnetic_order": "none"}, "run_times": {"this_property": ["Our DFT code, r²SCAN single point with Bader charges (6 atoms, 1,152 k-points): 24 s on 4 vCPUs (AMD EPYC)."]}}